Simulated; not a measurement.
{"material": "amorphous HfSiO₄", "defect": "C in place of O", "method": "These results are calculated by density functional theory, in the hybrid HSE06 unless a key names another functional. The film is modelled by 6 periodic cells, with no surface, which were chosen from 8 for a low energy, a wide gap and few dangling bonds. First the learned potential PET-MAD-S 1.6 quenched them from the melt at about 70 K/ps, with springs to keep hot anions from pairing. r²SCAN then aged each by keeping whichever of over 100 local disturbances lowered it, and r²SCAN+rVV10 relaxed it to zero stress. Plain r²SCAN then relaxed its atoms once more. Each site is a random O atom of a cell. The film only relaxes about the defect, and isn't melted or annealed with it, so an impurity that was there during growth may be bonded otherwise. Our plane-wave PAW DFT code relaxed each charge at fixed volume and spin, first in r²SCAN (500 eV) from distorted starts and from the neighbouring charges' structures, and then in HSE06 (450 eV) from the best of those, at Γ. Spin–orbit coupling and zero-point motion are left out. Charged cells have Kumagai and Oba's correction, and vertical levels that of Gake et al., both in our own code, with the film's dielectric constants from perturbation theory in r²SCAN, at Γ in one to three of its cells.", "known_error": "In our tests, mostly on vacancies, H and main-group guests in oxides and nitrides, a site's thermodynamic level in HSE06 moved by 0.05 eV in VASP at the same structures (root mean square), by 0.2 in a cell four times as large, and by 0.2 with 60% more starts, which moved a mean of six sites by 0.1. Most hardly moved, and a few by 1 eV or more. Those starts moved HSE06's vertical levels by 0.4 eV, and formation energies in both HSE06 and r²SCAN by 0.2, apart from two sites in Si₃N₄. Where we compared them, HSE06's gaps of such cells lay from about 1.5 eV under measured ones (SiO₂ and AlN) to about 1 over (Nb₂O₅), so whether a level near an edge is in a real film's gap isn't settled.", "check_against_measurements": "In HSE06, eleven vertical levels in amorphous oxides were 0.9 eV from measured absorption, photoemission and detrapping energies (root mean square), which misses our bar of 0.6, though an absorption also has the attraction that these leave out. The error in a change was 1.2 eV, against 2.1 for predicting none. HSE06's thermodynamic levels in two silicate glasses failed against redox potentials in melts: under 80% of pairs were in order, and changes were worse than predicting none. A melt compensates each charge and these cells don't, and the errors follow the defect's charge, by about 1 eV for each unit.", "definitions": "A level is the Fermi level at which two relaxed charges are equal in energy, whatever barrier lies between them. A vertical level keeps the atoms of its first charge, and has no attraction between electron and hole. Each method's edges are its own highest filled and lowest empty levels of the same cell with nothing added. They can be tail states, and they and the film's own traps can lie on the miscoordinated atoms that a fast quench leaves. U is the level at which a charge gains an electron less that at which it loses one. It is given only at sites where every carrier is on or beside the defect, so its mean needn't be the difference of the mean levels. A carrier counts as spread if under about half of it lies in a sphere of 15 atoms' volume. So small a cell can't hold a shallow, hydrogen-like state. A state with no unpaired electron is spin-restricted. Each method has its own state of each charge, which is the lowest that it found, except that one with a spread carrier has to be 0.7 eV lower to count, and one with a carrier trapped elsewhere 0.5 eV. Charges that weren't tried can be lower, as the film itself can trap further carriers. A bond is any contact within 0.45 Å of the covalent radii's sum that no third atom bridges at over 80°. Formation energies have the Fermi level at the method's own valence edge, and exchange atoms with graphite and O₂ molecules. They leave out what the glass itself gained, where undoing the defect shows a gain. An atom's spin or share is that in its Voronoi cell.", "charges_tried": ["+2", "+1", "0", "−1", "−2"], "site": "2 of 6", "place_angstrom": [4.89, 0.57, -0.14], "bonds_of_the_O_that_was_there_in_r2scan": "Si at 1.64, Hf at 2.16, Hf at 2.49 Å", "the_host_cells_atoms_by_number_of_bonds_in_r2scan": {"Hf": {"5": 3, "6": 8, "7": 5, "8": 2}, "O": {"2": 35, "3": 32, "4": 5}, "Si": {"4": 18}}, "structure_before_relaxing_made_from_the_r2scan_host": {"lattice_angstrom": [[11.216, -0.168, -0.146], [-0.168, 11.274, -0.493], [-0.139, -0.49, 11.715]], "positions_angstrom": {"Hf1": [1.93, 1.25, 8.39], "Hf2": [2.91, 9.06, 1.54], "Hf3": [10.09, 8.39, 4.92], "Hf4": [0.16, 4.84, 1.02], "Hf5": [9.53, 5.81, 10.0], "Hf6": [2.87, 10.13, 9.76], "Hf7": [6.29, 4.38, 2.33], "Hf8": [3.73, 6.86, 9.02], "Hf9": [10.75, 9.46, 1.72], "Hf10": [5.75, 0.67, 1.84], "Hf11": [1.45, 8.65, 7.02], "Hf12": [9.83, 2.53, 3.53], "Hf13": [9.43, 9.12, 8.58], "Hf14": [6.83, 5.53, 8.17], "Hf15": [1.08, 7.36, 10.75], "Hf16": [6.08, 7.21, 0.32], "Hf17": [0.97, 0.13, 5.03], "Hf18": [6.47, 8.53, 9.3], "O19": [9.74, 5.62, 2.14], "O20": [7.27, 0.01, 6.18], "O21": [1.06, 9.47, 5.3], "O22": [1.35, 10.7, 2.19], "O23": [5.61, 6.73, 10.04], "O24": [9.31, 8.12, 2.23], "O25": [11.22, 6.27, -0.28], "O26": [7.49, 9.39, 7.6], "O27": [4.58, 8.04, 1.12], "O28": [2.6, 1.83, 1.89], "O29": [9.45, 2.21, 8.17], "O30": [4.78, 4.81, 3.42], "O31": [7.71, 4.03, 3.76], "O32": [6.89, 4.81, 6.34], "O33": [3.09, 2.79, 7.92], "O34": [0.94, 1.02, 6.74], "O35": [7.64, 3.45, 0.33], "O36": [2.51, 5.75, 4.5], "O37": [10.19, -0.3, 8.95], "O38": [7.93, 9.89, 9.94], "O39": [8.47, 1.25, 4.09], "O40": [7.17, 4.47, 9.86], "O41": [9.7, 3.88, 11.03], "O42": [3.83, 0.64, 9.33], "O43": [7.16, 6.43, 2.04], "O44": [5.62, 9.14, 5.75], "O45": [0.48, 1.97, 9.48], "O46": [6.55, 2.37, 5.43], "O47": [9.89, 2.95, 1.48], "O48": [4.76, 4.96, 8.35], "O49": [11.25, 4.01, 7.08], "O50": [0.69, 6.78, 6.68], "O51": [2.0, 0.77, -0.49], "O52": [8.05, 7.11, 8.97], "O53": [5.71, 2.35, 10.27], "O54": [11.26, 1.35, 3.76], "O55": [1.95, -0.84, 8.53], "O56": [7.51, 0.28, 1.08], "O57": [3.42, 7.96, 6.87], "O58": [9.55, 10.2, 0.39], "O59": [0.28, 7.05, 3.86], "O60": [8.51, 6.8, -0.02], "O61": [8.97, 4.82, 8.13], "O62": [2.76, 0.8, 4.42], "O63": [4.92, 6.66, 5.15], "O64": [4.0, 4.26, 5.93], "O65": [10.4, 7.92, 9.88], "O66": [4.52, 8.95, 9.31], "O67": [2.79, 6.28, 10.58], "O68": [2.41, 8.95, 11.32], "O69": [0.91, 8.43, 1.08], "O70": [9.02, 3.35, 5.86], "O71": [3.8, 10.9, 1.83], "O72": [0.2, 5.91, 9.16], "O73": [5.77, 7.29, 7.58], "O74": [6.1, 0.27, 3.76], "O75": [1.98, 8.13, 9.0], "O76": [10.45, 9.96, 3.64], "O77": [1.57, 5.7, 2.08], "O78": [9.32, 1.36, 10.7], "O79": [2.42, 5.34, 7.86], "O80": [9.3, 6.49, 4.73], "O81": [10.82, 4.25, 3.93], "O82": [3.54, 2.85, -0.38], "O83": [6.97, 9.04, -0.13], "O84": [8.25, 8.99, 5.14], "O85": [5.72, 2.57, 1.97], "O86": [-0.79, 8.85, 7.06], "O87": [5.74, 5.06, 0.31], "O88": [2.63, 7.98, 3.17], "O89": [1.11, 3.29, 0.37], "Si90": [7.08, 0.92, 4.85], "Si91": [2.23, 2.15, 0.32], "Si92": [10.29, 5.73, 3.76], "Si93": [9.19, 3.06, 0.0], "Si94": [7.47, 3.69, 5.36], "Si95": [4.91, 7.8, 6.26], "Si96": [8.21, -0.95, 0.35], "Si97": [8.7, 6.79, 1.59], "Si98": [3.6, 4.21, 7.48], "Si99": [6.42, 3.61, 10.97], "Si100": [4.05, 5.35, 4.75], "Si101": [7.13, 9.71, 6.02], "Si102": [10.17, 1.27, 9.29], "Si103": [1.81, 6.64, 3.36], "Si104": [4.61, 1.87, -1.09], "Si105": [2.7, 0.56, 2.85], "Si106": [0.77, 5.55, 7.69], "Si107": [9.69, 3.58, 7.34], "C108": [4.89, 0.57, -0.14]}}, "gap_in_hse06_ev": 6.01, "gap_in_r2scan_ev": 4.84, "levels": [{"charges": "+2/+1", "above_valence_edge_in_hse06_ev": 2.37, "below_conduction_edge_in_hse06_ev": 3.64, "above_valence_edge_in_r2scan_ev": 1.43}, {"charges": "+1/0", "above_valence_edge_in_hse06_ev": 2.52, "below_conduction_edge_in_hse06_ev": 3.49, "above_valence_edge_in_r2scan_ev": 1.74}, {"charges": "0/−1", "above_valence_edge_in_hse06_ev": 3.15, "below_conduction_edge_in_hse06_ev": 2.86, "above_valence_edge_in_r2scan_ev": 2.26}, {"charges": "−1/−2", "above_valence_edge_in_hse06_ev": 3.2, "below_conduction_edge_in_hse06_ev": 2.81, "above_valence_edge_in_r2scan_ev": 2.4}], "vertical_levels": [{"from_charge": "+2", "to_charge": "+1", "above_valence_edge_in_hse06_ev": 3.97, "below_conduction_edge_in_hse06_ev": 2.04}, {"from_charge": "+1", "to_charge": "+2", "above_valence_edge_in_hse06_ev": -0.14, "below_conduction_edge_in_hse06_ev": 6.15, "notes_on_hse06": ["Here it lies within the valence band."]}, {"from_charge": "+1", "to_charge": "0", "above_valence_edge_in_hse06_ev": 3.92, "below_conduction_edge_in_hse06_ev": 2.09}, {"from_charge": "0", "to_charge": "+1", "above_valence_edge_in_hse06_ev": 1.1, "below_conduction_edge_in_hse06_ev": 4.91}, {"from_charge": "−1", "to_charge": "0", "above_valence_edge_in_hse06_ev": 1.52, "below_conduction_edge_in_hse06_ev": 4.49}, {"from_charge": "−1", "to_charge": "−2", "above_valence_edge_in_hse06_ev": 5.48, "below_conduction_edge_in_hse06_ev": 0.53}, {"from_charge": "−2", "to_charge": "−1", "above_valence_edge_in_hse06_ev": 1.75, "below_conduction_edge_in_hse06_ev": 4.26}], "u_by_charge_in_hse06_ev": {"+1": 0.15, "0": 0.63, "−1": 0.05}, "states_in_hse06": [{"charge": "+2", "unpaired_electrons": 0, "carriers": "on or beside the defect", "lowest_of_the_charges_tried_at_fermi_levels": "below 2.37 eV", "formation_energy_in_r2scan_ev": 5.33, "correction_included_in_hse06_ev": 0.78, "bonds_of_the_added_C": "O at 1.28, Si at 1.97, Hf at 2.31 Å", "new_bonds_between_anions": ["O66–C108 at 1.29 Å"], "other_minima": [{"uncorrected_energy_over_this_in_hse06_ev": 0.19, "unpaired_electrons": 0}], "unpaired_electrons_tried_in_either_method": [0, 2], "starts": {"HSE06": 2, "r²SCAN": 16}, "largest_force_ev_per_angstrom": 0.021, "relaxed_positions_of_atoms_that_moved_over_0.15_angstrom": {"Hf1": [1.8, 1.32, 8.21], "Hf4": [0.39, 4.67, 0.8], "Hf6": [2.41, 10.19, 9.78], "Hf7": [6.34, 4.53, 2.4], "Hf8": [3.63, 6.69, 8.99], "Hf10": [5.68, 0.8, 2.11], "Hf12": [9.9, 2.48, 3.37], "Hf17": [0.82, 0.06, 5.07], "O20": [7.42, 0.03, 6.22], "O23": [5.35, 7.03, 10.1], "O28": [2.45, 1.86, 2.16], "O30": [4.81, 5.0, 3.4], "O33": [3.14, 2.73, 7.79], "O34": [0.66, 1.07, 6.69], "O38": [8.17, 9.75, 10.07], "O41": [9.82, 3.82, 10.89], "O42": [3.47, 0.74, 9.52], "O44": [5.61, 9.25, 5.86], "O47": [10.08, 2.93, 1.3], "O51": [1.8, 0.67, -0.2], "O53": [5.56, 2.45, 10.26], "O54": [11.26, 1.23, 3.62], "O55": [1.75, -0.79, 8.47], "O56": [7.06, 0.26, 0.84], "O57": [3.43, 8.05, 7.0], "O58": [9.3, 10.5, 0.74], "O62": [2.69, 0.71, 4.62], "O66": [4.56, 9.77, 9.51], "O67": [2.71, 6.15, 10.54], "O68": [2.56, 8.87, 11.27], "O69": [0.87, 8.55, 0.98], "O82": [4.14, 1.67, 0.25], "O85": [5.84, 2.67, 2.18], "O88": [2.55, 7.91, 3.07], "O89": [1.79, 3.37, 0.18], "Si91": [2.45, 1.95, 0.54], "Si104": [4.85, 1.61, -1.24], "Si105": [2.63, 0.54, 3.05], "C108": [5.76, -0.12, -1.51]}}, {"charge": "+1", "unpaired_electrons": 1, "carriers": "on or beside the defect", "lowest_of_the_charges_tried_at_fermi_levels": "above 2.37 eV and below 2.52 eV", "formation_energy_in_r2scan_ev": 6.75, "correction_included_in_hse06_ev": 0.24, "bonds_of_the_added_C": "O at 1.45, Si at 1.91, Hf at 2.48 Å", "new_bonds_between_anions": ["O56–C108 at 1.45 Å"], "atoms_with_most_spin": [{"atom": "C108", "spin": 0.72}, {"atom": "O56", "spin": 0.11, "from_the_added_atom_angstrom": 1.5, "bonds": "C at 1.45, Si at 1.74, Hf at 2.12 Å"}], "other_minima": [{"uncorrected_energy_over_this_in_hse06_ev": 0.21, "unpaired_electrons": 1}], "unpaired_electrons_tried_in_either_method": [1, 3], "starts": {"HSE06": 2, "r²SCAN": 24}, "largest_force_ev_per_angstrom": 0.036, "relaxed_positions_of_atoms_that_moved_over_0.15_angstrom": {"Hf4": [0.37, 4.73, 0.84], "Hf6": [2.63, 10.09, 9.68], "Hf7": [6.38, 4.51, 2.4], "Hf9": [10.65, 9.58, 1.76], "Hf10": [5.62, 0.8, 1.89], "Hf13": [9.36, 8.92, 8.57], "Hf16": [6.04, 7.36, 0.44], "Hf18": [6.24, 8.88, 9.21], "O23": [5.62, 7.12, 10.16], "O26": [7.38, 9.59, 7.64], "O28": [2.31, 1.9, 2.07], "O37": [10.04, -0.46, 9.0], "O38": [8.0, 9.37, 10.18], "O39": [8.48, 1.28, 3.94], "O40": [7.15, 4.64, 9.88], "O41": [9.82, 3.83, 10.91], "O42": [3.84, 0.58, 9.53], "O45": [0.45, 1.78, 9.49], "O47": [10.08, 2.95, 1.34], "O52": [8.14, 7.1, 8.76], "O53": [5.63, 2.54, 10.26], "O56": [7.07, 0.32, 0.41], "O58": [9.32, 10.62, 0.73], "O66": [4.27, 9.04, 9.13], "O69": [0.82, 8.55, 1.03], "O71": [3.69, 11.08, 1.76], "O82": [4.13, 1.99, 0.28], "O83": [7.0, 9.13, 0.67], "O85": [5.98, 2.62, 2.12], "O89": [1.71, 3.44, 0.13], "Si91": [2.45, 2.05, 0.44], "Si96": [8.13, -1.06, 0.51], "Si102": [10.13, 1.12, 9.27], "Si104": [5.01, 1.64, -1.09], "Si105": [2.58, 0.61, 2.96], "C108": [6.15, 0.16, -0.69]}}, {"charge": "0", "unpaired_electrons": 0, "carriers": "on or beside the defect", "lowest_of_the_charges_tried_at_fermi_levels": "above 2.52 eV and below 3.15 eV", "formation_energy_in_r2scan_ev": 8.49, "bonds_of_the_added_C": "O at 1.56, Si at 1.86, Hf at 2.38, Hf at 2.38 Å", "new_bonds_between_anions": ["O56–C108 at 1.56 Å"], "other_minima": [{"uncorrected_energy_over_this_in_hse06_ev": 0.06, "unpaired_electrons": 0}, {"uncorrected_energy_over_this_in_hse06_ev": 0.18, "unpaired_electrons": 2}], "unpaired_electrons_tried_in_either_method": [0, 2], "starts": {"HSE06": 3, "r²SCAN": 22}, "largest_force_ev_per_angstrom": 0.015, "relaxed_positions_of_atoms_that_moved_over_0.15_angstrom": {"Hf4": [0.34, 4.75, 0.87], "Hf6": [2.62, 10.13, 9.73], "Hf10": [5.59, 0.78, 1.73], "Hf13": [9.33, 8.91, 8.6], "Hf14": [6.9, 5.63, 8.08], "Hf16": [6.07, 7.41, 0.44], "Hf18": [6.16, 9.07, 9.29], "O20": [7.25, 0.01, 5.99], "O22": [1.3, 10.7, 2.35], "O23": [5.6, 7.25, 10.18], "O26": [7.32, 9.65, 7.67], "O28": [2.33, 1.92, 2.1], "O29": [9.5, 2.07, 8.12], "O35": [7.71, 3.55, 0.23], "O37": [10.04, -0.46, 9.02], "O38": [7.98, 9.38, 10.2], "O39": [8.48, 1.26, 3.91], "O40": [7.13, 4.69, 9.86], "O41": [9.83, 3.84, 10.91], "O42": [3.82, 0.6, 9.57], "O45": [0.47, 1.77, 9.5], "O46": [6.56, 2.36, 5.27], "O47": [10.05, 2.95, 1.34], "O48": [4.79, 5.11, 8.39], "O51": [1.99, 0.76, -0.32], "O52": [8.22, 7.05, 8.72], "O53": [5.62, 2.56, 10.25], "O56": [7.2, 0.4, 0.46], "O58": [9.38, 10.61, 0.71], "O66": [4.22, 9.1, 9.04], "O69": [0.84, 8.56, 1.04], "O71": [3.67, 11.07, 1.78], "O74": [6.17, 0.23, 3.54], "O82": [4.11, 2.07, 0.27], "O83": [7.05, 9.15, 0.72], "O84": [8.2, 8.92, 5.33], "O85": [5.98, 2.62, 2.04], "O89": [1.67, 3.45, 0.17], "Si90": [7.09, 0.92, 4.66], "Si91": [2.45, 2.08, 0.48], "Si96": [8.14, -1.0, 0.54], "Si99": [6.43, 3.77, 10.96], "Si102": [10.14, 1.11, 9.27], "Si104": [5.05, 1.64, -1.07], "Si105": [2.59, 0.61, 2.98], "C108": [6.01, 0.14, -0.52]}}, {"charge": "−1", "unpaired_electrons": 1, "carriers": "on or beside the defect", "lowest_of_the_charges_tried_at_fermi_levels": "above 3.15 eV and below 3.20 eV", "formation_energy_in_r2scan_ev": 10.76, "correction_included_in_hse06_ev": 0.16, "bonds_of_the_added_C": "Si at 1.80, Hf at 2.23, Hf at 2.29 Å", "atoms_with_most_spin": [{"atom": "C108", "spin": 0.76}], "other_minima": [{"uncorrected_energy_over_this_in_hse06_ev": 0.16, "unpaired_electrons": 1}], "unpaired_electrons_tried_in_either_method": [1], "starts": {"HSE06": 2, "r²SCAN": 23}, "largest_force_ev_per_angstrom": 0.026, "relaxed_positions_of_atoms_that_moved_over_0.15_angstrom": {"O53": [5.66, 2.47, 10.17], "O56": [7.61, 0.23, 1.19], "C108": [4.94, 0.39, -0.14]}}, {"charge": "−2", "unpaired_electrons": 0, "lowest_of_the_charges_tried_at_fermi_levels": "above 3.20 eV", "formation_energy_in_r2scan_ev": 13.16, "correction_included_in_hse06_ev": 0.57, "bonds_of_the_added_C": "Si at 1.81, Hf at 2.15, Hf at 2.31, Hf at 2.35 Å", "unpaired_electrons_tried_in_either_method": [0], "starts": {"HSE06": 1, "r²SCAN": 10}, "largest_force_ev_per_angstrom": 0.038, "relaxed_positions_of_atoms_that_moved_over_0.15_angstrom": {"Hf3": [10.29, 8.27, 5.34], "Hf6": [2.93, 10.28, 9.9], "Hf9": [10.79, 9.32, 1.97], "Hf10": [5.91, 0.55, 1.81], "Hf11": [1.6, 8.78, 7.15], "Hf13": [9.18, 8.97, 8.57], "Hf16": [6.11, 7.37, 0.42], "Hf18": [6.02, 9.39, 9.84], "O20": [7.41, -0.12, 6.17], "O22": [1.37, 10.65, 2.41], "O23": [5.54, 7.29, 10.24], "O26": [6.99, 9.75, 8.02], "O28": [2.47, 1.87, 2.16], "O33": [2.94, 2.95, 7.9], "O37": [9.84, -0.36, 8.88], "O38": [8.09, 9.71, 10.27], "O40": [7.09, 4.68, 9.87], "O42": [3.68, 0.92, 9.47], "O44": [5.76, 9.06, 5.75], "O45": [0.37, 1.75, 9.57], "O50": [0.58, 6.88, 6.55], "O51": [2.06, 0.79, -0.23], "O52": [8.18, 7.06, 8.75], "O53": [5.69, 2.5, 10.25], "O55": [2.08, -0.72, 8.56], "O56": [7.81, 0.45, 1.25], "O58": [9.75, 10.28, 0.68], "O62": [2.72, 0.76, 4.61], "O63": [4.93, 6.7, 4.99], "O66": [4.28, 9.02, 8.95], "O73": [5.7, 7.14, 7.49], "O74": [6.2, 0.1, 3.77], "O76": [10.33, 9.79, 3.92], "O78": [9.16, 1.39, 10.65], "O79": [2.37, 5.49, 7.77], "O82": [3.81, 2.69, 0.03], "O83": [7.03, 9.23, 0.47], "O84": [8.48, 8.86, 6.23], "O85": [5.83, 2.46, 2.0], "O86": [-0.48, 8.9, 7.42], "O89": [1.31, 3.36, 0.37], "Si91": [2.36, 2.16, 0.54], "Si96": [8.4, -0.92, 0.66], "Si99": [6.38, 3.76, 10.95], "Si101": [7.1, 9.72, 6.39], "Si102": [10.04, 1.16, 9.26], "Si104": [4.78, 1.82, -0.99], "Si105": [2.71, 0.56, 3.03], "Si106": [0.72, 5.66, 7.6], "C108": [5.27, 0.19, -0.38]}}]}